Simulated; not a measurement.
{"formula": "Ca5CdPb3", "space_group": "P6_3/mcm", "property": "plasma frequency and Fermi velocity", "method": {"name": "r²SCAN", "program": "The DFT code and BoltzTraP2 26.3.1", "known_error": "In our tests on 28 metals, its plasma frequencies missed the measured ones by 13% in the median and were mostly too high, most of all in the magnets Fe and FeSn, at 1.7 and 2.6 times the measured."}, "notes": ["BoltzTraP2 interpolated the bands from 1500 irreducible k-points. The sums over the Fermi surface are at 300 K, without spin–orbit coupling. The plasma frequency is Drude's, unscreened. All electrons are taken to have one mean free path λ, which isn't calculated. Correlations that make electrons heavier are left out."], "structure": {"cell": {"a": 9.53, "c": 6.914}, "sites": [["Ca", "4d", "1/3", "2/3", 0], ["Ca", "6g", 0.2844, 0, 0.25], ["Cd", "2b", 0, 0, 0], ["Pb", "6g", 0.6231, 0, 0.25]], "relaxed_in": "r²SCAN", "starting_structure": "a calculated one from the Materials Cloud three-dimensional crystals database, as copied in the data set Massive Atomic Diversity"}, "values": {"plasma_frequency_eV": 2.63, "rms_fermi_velocity_1e5_m_per_s": 3.42, "resistivity_times_mean_free_path_1e-16_ohm_m2": 26.2, "lowest_plasma_frequency_eV": 2.01, "highest_plasma_frequency_eV": 3.57, "resistivity_times_mean_free_path_along_best_axis_1e-16_ohm_m2": 15.2, "resistivity_times_mean_free_path_along_worst_axis_1e-16_ohm_m2": 41.3}, "ground_state": {"method": "r²SCAN", "program": "dft", "energy_above_hull_meV_per_atom": 38, "magnetic_order": "none"}, "notes_on_the_results": {"notes": ["The plasma frequency is 2.01 eV in the ab plane and 3.57 along c, with a root mean square of 2.63. On their own k-mesh, these sums have 0.68 states per eV and atom at the Fermi level.", "The resistivity times λ is 41.3 × 10⁻¹⁶ Ω m² in the ab plane and 15.2 along c, with a harmonic mean of 26.2."]}, "run_times": {"this_property": ["r²SCAN single point with band energies, 11 runs (18 atoms, 96 k-points): from 8 s (bands at 20 k-points) to 2.5 min (bands at 1,500 k-points) on 16 vCPUs (AMD EPYC), summing to 9.9 min.", "BoltzTraP2, band interpolation and Boltzmann transport, 6 runs (18 atoms, 6 bands): from 2 s (20 irreducible k-points) to 19 s (1,500 irreducible k-points) on 4 vCPUs (Intel Xeon), summing to 36 s.", "Together these used 2.7 vCPU-hours."]}}